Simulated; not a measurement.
{"material": "P-3m1 PtSe₂(0001) on Fm-3m Li₂O(111)", "family": "metals on semiconductors and insulators", "design": {"substrate": "Li2O", "film": "PtSe2", "fit": 1}, "method": "One abrupt interface between two stoichiometric slabs in vacuum, at 0 K, with the film strained to the substrate. Indices are on the axes of each space group's standard setting. Each crystal was relaxed beforehand in r²SCAN+rVV10 in VASP. The learned potential PET-MAD ranked its faces and endings, and with D3 chose the arrangement, and but for magnetic metals and some other magnets set the film's thinning and inner displacements and each slab's far face, which DFT holds as they are. r²SCAN+rVV10 in our DFT code (PAW, 480 eV, dipole correction) relaxed up to 6 Å on each side of the interface, and the same atoms of each slab alone, for up to three pairs of endings. The values are those of the pair with the highest work of separation less the cost of its two cuts, which is the potential's less what the bare slabs gain in DFT. Band edges are those of the unstrained bulk crystals in HSE06, plus any spin–orbit shift from r²SCAN in VASP, lined up by the atoms' potentials in each slab's middle, and followed to the interface along any field there.", "check_against_measurements": {"summary": "The barriers were compared with published measurements on 249 pairs, whatever face was measured and with a pair's two barriers related by its measured gap, and were 0.45 eV off for electrons and 0.53 for holes (root mean square), with the largest misses on wide gaps. Their differences between two substrates under one metal beat predicting none, though for electrons only narrowly without the gaps of over 5 eV, but those between two metals on one substrate didn't: they were 0.44 eV off against 0.38, though 70% of those measured at 0.2 eV or more had the right sign. The works were compared with those of 62 pairs, mostly from liquid drops on ceramics or glass and then raised by 28% (the median by which the solid metals' calculated surface energies exceed their liquids' measured surface tensions), and were 0.76 J/m² too high on average, most of all on nitrides, SiC and diamond, and their differences were worse than predicting none (1.04 against 0.54 J/m²). The dipole is unchecked. Where two metals' barriers were calculated to differ by 0.65 eV or more, the measured difference was typically a third of that, so a ranking of metals is the calculation's, and may not hold in real contacts. The 25 electron barriers that were calculated at 0.6 eV or less, with 1.5 eV or more for holes, were 0.5 eV too low on average. About a fifth of the library was added after this comparison: most of its magnets, ordered alloys and semimetals, every crystal of over 24 atoms, and those with Pr, Nd or a noble gas. Eleven electron barriers with those metals, seven of them Cr's, were then 0.77 eV off, or 0.43 without Cr on BN, which was 2.2 eV too low. Three more were stopped unfinished.", "properties": {"electron barrier": {"bar": "missed, with an error in a change of substrate of 0.63 eV, against a bar of 0.40 and 1.31 for predicting no change", "least_change_taken_as_resolved": "0.65 eV"}, "hole barrier": {"bar": "missed, with an error in a change of substrate of 0.80 eV, against a bar of 0.40 and 1.71 for predicting no change", "least_change_taken_as_resolved": "0.8 eV"}}, "failed": {"a barrier's change between two metals on one substrate": "an error of 0.44 eV, against a bar of 0.40 and 0.38 for predicting no change", "work of separation": "an error in a change of 1.04 J/m², against a bar of 0.45 and 0.54 for predicting no change"}}, "known_limit": "Against measurements of liquid metals on crystals with a gap, this method's works of separation did worse than predicting no change. They are those of ideal, clean faces, and can be many times the measured ones, above all on diamond, SiC and nitrides. Our DFT code often warns that a k-mesh, which is shifted off Γ, lacks the crystal's symmetry. For 107 bulk crystals with that warning, the HSE06 gaps were within 0.1 eV of VASP's. Its effect on the slabs is untested.", "warnings": ["Nothing tests how far the two crystals would react in time, or whether this interface could be grown. Other faces, endings or oxygen contents can give very different values."], "caution": "Some of these results are doubtful; see the notes after them.", "substrate": {"formula": "Li2O", "space_group": "Fm-3m", "lattice_lengths_A": [4.565, 4.565, 4.565], "face": "(111)", "cells_in_the_ending": 1, "outer_planes_before_relaxing": "Li, O at 0.7 Å, Li at 1.3 Å, Li at 2.6 Å", "on_the_relaxed_bare_face": "each element's outermost atom lies at a depth of 0.0 Å for Li and 0.6 Å for O", "hse06_gap_eV": 6.67, "r2scan_rvv10_gap_without_spin_orbit_coupling_eV": 5.72, "spin_orbit_coupling_included": false, "bare_ionisation_energy_eV": 4.97, "bare_electron_affinity_eV": -1.69}, "film": {"formula": "PtSe2", "space_group": "P-3m1", "lattice_lengths_A": [3.73, 3.73, 5.346], "face": "(0001)", "cells_in_the_ending": 1, "outer_planes_before_relaxing": "Se, Pt at 1.3 Å, Se at 2.6 Å", "on_the_relaxed_bare_face": "each element's outermost atom lies at a depth of 0.0 Å for Se and 1.3 Å for Pt", "note": "The lattice lengths are the unstrained crystal's, and the bare levels the strained film's.", "bare_work_function_eV": 4.95}, "fit": "3 cells of PtSe₂(0001) on 4 of Li₂O(111), with [01-10] along [10-1], in 36.1 Å² and 111 atoms; the film is strained by −0.1% and −0.1% in the plane and +0.1% along its normal", "values": {"electron_barrier_eV": 5.67, "hole_barrier_eV": 1.0, "work_of_separation_J_per_m2": 0.35, "shortest_distance_across_A": 2.72, "interface_dipole_eV": 0.97}, "standard_errors": {"electron_barrier_eV": 0.18, "hole_barrier_eV": 0.18, "interface_dipole_eV": 0.18}, "definitions": {"electron_barrier_eV": "The substrate's conduction edge less the Fermi level.", "hole_barrier_eV": "The Fermi level less the substrate's valence edge.", "work_of_separation_J_per_m2": "The energy to part the interface into two relaxed slabs, with the film still strained.", "shortest_distance_across_A": "The shortest distance between an atom of the substrate and one of the film.", "interface_dipole_eV": "How far joining raises the film's levels against the substrate's, from where a common vacuum level puts them.", "standard_errors": "Rough allowances for tied endings, a field in a slab, charge in r²SCAN's bands or a semimetal's gap on the k-mesh. They aren't statistical, and leave out the method's own error."}, "search": ["the learned potential PET-MAD, with D3's dispersion, relaxed 32 placings, and has a work of separation of 0.62 J/m² for this one", "Li₂O ends, before relaxing and in one cell of its face, in Li, O at 0.7 Å, Li at 1.3 Å, Li at 2.6 Å", "PtSe₂ ends, before relaxing and in one cell of its face, in Se, Pt at 1.3 Å, Se at 2.6 Å"], "other_endings": [], "bonding": "shortest distance across 2.72 Å (Se–Li, the film's atom first); contacts within 1.17 times their covalent radii and 0.7 Å of both atoms' shortest: Se–Li 5.5 per nm² at 2.72–2.90 Å", "structure": {"cell_A": [[6.455, 0.0, 0.0], [-3.228, 5.591, 0.0], [0.0, 0.0, 46.08]], "symbols": "Li O Li Li O Li Li O Li Li O Li Li O Li Li O Li Li O Li Li O Li Li O Li Li O Li Li O Li Li O Li Li O Li Li O Li Li O Li Li O Li Li O Li Li O Li Li O Li Li O Li Li O Li Li O Li Li O Li Li O Li Li O Li Li O Li Li O Li Li O Li Se Pt Se Se Pt Se Se Pt Se Se Pt Se Se Pt Se Se Pt Se Se Pt Se Se Pt Se Se Pt Se", "substrate_atoms": 84, "positions_from_the_learned_potential_A": [[0.0, 1.86, 6.63], [-1.61, 2.79, 7.26], [1.62, 0.93, 7.92], [4.84, 2.79, 9.23], [1.62, 0.93, 9.89], [0.0, 1.86, 10.53], [1.61, 0.93, 11.84], [-0.0, 1.86, 12.5], [-1.61, 2.8, 13.16], [-0.0, 1.86, 14.48], [-1.61, 2.8, 15.13], [1.61, 0.93, 15.79], [-1.61, 2.8, 17.11], [1.61, 0.93, 17.77], [-0.0, 1.86, 18.43], [1.61, 0.93, 19.74], [-0.0, 1.86, 20.37], [4.84, 2.8, 21.04], [-0.01, 1.87, 22.37], [3.22, 5.59, 22.98], [1.61, 0.94, 23.66], [-1.61, 4.66, 6.63], [-3.23, 5.59, 7.26], [0.0, 3.73, 7.92], [3.23, 5.59, 9.23], [0.0, 3.73, 9.89], [-1.61, 4.66, 10.53], [-0.0, 3.73, 11.84], [-1.61, 4.66, 12.5], [-3.23, 5.59, 13.16], [-1.61, 4.66, 14.48], [-3.23, 5.59, 15.13], [-0.0, 3.73, 15.79], [-3.23, 5.59, 17.11], [-0.0, 3.73, 17.77], [-1.61, 4.66, 18.43], [0.0, 3.73, 19.74], [-1.61, 4.66, 20.37], [3.22, 5.59, 21.05], [-1.62, 4.66, 22.37], [-1.61, 2.81, 22.97], [-0.0, 3.74, 23.68], [3.23, 1.86, 6.63], [1.62, 2.79, 7.26], [4.85, 0.93, 7.92], [1.61, 2.79, 9.23], [4.85, 0.93, 9.89], [3.23, 1.86, 10.53], [4.84, 0.93, 11.84], [3.23, 1.86, 12.5], [1.61, 2.8, 13.16], [3.23, 1.86, 14.48], [1.61, 2.8, 15.13], [4.84, 0.93, 15.79], [1.61, 2.8, 17.11], [4.84, 0.93, 17.77], [3.23, 1.86, 18.43], [4.84, 0.93, 19.74], [3.23, 1.86, 20.37], [1.61, 2.79, 21.05], [3.24, 1.86, 22.38], [3.23, 0.01, 22.99], [4.85, 0.93, 23.69], [1.62, 4.66, 6.63], [0.0, 5.59, 7.26], [3.23, 3.73, 7.92], [0.0, 5.59, 9.23], [3.23, 3.73, 9.89], [1.61, 4.66, 10.53], [3.23, 3.73, 11.84], [1.61, 4.66, 12.5], [0.0, 5.59, 13.16], [1.61, 4.66, 14.48], [0.0, 5.59, 15.13], [3.23, 3.73, 15.79], [0.0, 5.59, 17.11], [3.23, 3.73, 17.77], [1.61, 4.66, 18.43], [3.23, 3.73, 19.74], [1.61, 4.66, 20.37], [3.22, 0.0, 21.05], [1.61, 4.66, 22.37], [1.61, 2.79, 22.98], [3.21, 3.72, 23.66], [0.16, 2.2, 39.45], [2.31, 2.2, 38.14], [1.24, 0.34, 36.85], [0.16, 2.21, 34.14], [2.31, 2.21, 32.84], [1.24, 0.34, 31.53], [0.16, 2.2, 28.83], [2.31, 2.19, 27.54], [1.24, 0.34, 26.25], [3.39, 4.06, 39.45], [-0.91, 4.06, 38.14], [4.46, 2.2, 36.85], [3.39, 4.07, 34.14], [-0.92, 4.07, 32.84], [4.46, 2.2, 31.53], [3.4, 4.06, 28.82], [-0.9, 4.06, 27.53], [4.46, 2.19, 26.24], [3.39, 0.34, 39.45], [5.54, 0.34, 38.14], [1.24, 4.06, 36.85], [3.39, 0.34, 34.14], [5.54, 0.34, 32.84], [1.24, 4.07, 31.53], [3.39, 0.33, 28.82], [5.54, 0.34, 27.54], [1.25, 4.06, 26.24]], "relaxed_positions_A": [[0.0, 1.86, 6.63], [-1.61, 2.79, 7.26], [1.62, 0.93, 7.92], [4.84, 2.79, 9.23], [1.62, 0.93, 9.89], [0.0, 1.86, 10.53], [1.61, 0.93, 11.84], [0.0, 1.86, 12.5], [-1.61, 2.8, 13.16], [0.0, 1.86, 14.48], [-1.61, 2.8, 15.13], [1.61, 0.93, 15.79], [-1.61, 2.8, 17.11], [1.61, 0.93, 17.77], [0.0, 1.86, 18.43], [1.61, 0.93, 19.74], [-0.0, 1.86, 20.4], [4.84, 2.8, 21.05], [-0.0, 1.87, 22.38], [3.22, 5.59, 23.03], [1.61, 0.93, 23.67], [-1.61, 4.66, 6.63], [-3.23, 5.59, 7.26], [0.0, 3.73, 7.92], [3.23, 5.59, 9.23], [0.0, 3.73, 9.89], [-1.61, 4.66, 10.53], [0.0, 3.73, 11.84], [-1.61, 4.66, 12.5], [-3.23, 5.59, 13.16], [-1.61, 4.66, 14.48], [-3.23, 5.59, 15.13], [0.0, 3.73, 15.79], [-3.23, 5.59, 17.11], [0.0, 3.73, 17.77], [-1.61, 4.66, 18.43], [0.0, 3.73, 19.74], [-1.61, 4.66, 20.4], [3.23, 5.59, 21.05], [-1.61, 4.66, 22.38], [-1.61, 2.8, 23.02], [0.01, 3.73, 23.69], [3.23, 1.86, 6.63], [1.62, 2.79, 7.26], [4.85, 0.93, 7.92], [1.61, 2.79, 9.23], [4.85, 0.93, 9.89], [3.23, 1.86, 10.53], [4.84, 0.93, 11.84], [3.23, 1.86, 12.5], [1.61, 2.8, 13.16], [3.23, 1.86, 14.48], [1.61, 2.8, 15.13], [4.84, 0.93, 15.79], [1.61, 2.8, 17.11], [4.84, 0.93, 17.77], [3.23, 1.86, 18.43], [4.84, 0.93, 19.74], [3.23, 1.86, 20.4], [1.61, 2.79, 21.05], [3.23, 1.86, 22.38], [3.23, 0.0, 23.03], [4.84, 0.93, 23.69], [1.62, 4.66, 6.63], [0.0, 5.59, 7.26], [3.23, 3.73, 7.92], [0.0, 5.59, 9.23], [3.23, 3.73, 9.89], [1.61, 4.66, 10.53], [3.23, 3.73, 11.84], [1.61, 4.66, 12.5], [0.0, 5.59, 13.16], [1.61, 4.66, 14.48], [0.0, 5.59, 15.13], [3.23, 3.73, 15.79], [0.0, 5.59, 17.11], [3.23, 3.73, 17.77], [1.61, 4.66, 18.43], [3.23, 3.73, 19.74], [1.61, 4.66, 20.4], [3.23, 0.0, 21.05], [1.61, 4.66, 22.38], [1.62, 2.79, 23.02], [3.22, 3.73, 23.68], [0.16, 2.19, 39.51], [2.31, 2.19, 38.2], [1.24, 0.33, 36.92], [0.16, 2.2, 34.21], [2.31, 2.2, 32.91], [1.24, 0.33, 31.6], [0.16, 2.2, 28.91], [2.31, 2.19, 27.62], [1.24, 0.34, 26.31], [3.39, 4.05, 39.51], [-0.91, 4.05, 38.2], [4.47, 2.19, 36.92], [3.39, 4.06, 34.21], [-0.92, 4.06, 32.91], [4.46, 2.19, 31.6], [3.4, 4.06, 28.91], [-0.91, 4.06, 27.6], [4.46, 2.19, 26.29], [3.39, 0.33, 39.51], [5.54, 0.33, 38.2], [1.24, 4.05, 36.92], [3.39, 0.33, 34.21], [5.54, 0.33, 32.91], [1.24, 4.06, 31.6], [3.39, 0.33, 28.9], [5.54, 0.33, 27.61], [1.25, 4.06, 26.29]], "largest_force_eV_per_A": 0.016}, "notes_on_the_results": {"warnings": ["PtSe₂ has few states at its Fermi level, which its faces, strain or doping can therefore move, and it's calculated without spin–orbit coupling. On this k-mesh its slab shows a gap of 0.35 eV, within which that level is unsure, and the standard errors allow half of it.", "The calculated cell of PtSe₂ differs in shape from its measured one by over 5%, so the fit and the strains may not be the real crystal's."]}, "run_times": ["structure search with the learned potential PET-MAD and D3 (111 atoms): 146 s on 16 vCPUs (Intel Xeon).", "r²SCAN+rVV10 potentials and edges of a bulk crystal in our DFT code (3 atoms): 4 s on 16 vCPUs (AMD EPYC).", "HSE06 band edges of a bulk crystal in our DFT code (3 atoms): 4 s on 16 vCPUs (AMD EPYC).", "r²SCAN+rVV10 relaxation of a slab in our DFT code, 3 runs (27 to 111 atoms): 29 to 359 s each on 16 vCPUs (AMD EPYC, Intel Xeon).", "r²SCAN+rVV10 single point of a slab in our DFT code (111 atoms): 401 s on 60 vCPUs (AMD EPYC).", "r²SCAN+rVV10 single point of a slab in our DFT code, 2 runs (27 to 84 atoms): 108 to 135 s each on 16 vCPUs (AMD EPYC)."]}